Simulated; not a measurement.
{"formula": "Ti6MnRh5", "space_group": "Cmmm", "property": "Bader charges", "method": {"name": "r²SCAN, with Bader's analysis of the density", "program": "our DFT code", "known_error": "In our tests on over 100 crystals, our DFT code's and VASP's mean charges of an element differed by 0.01 e in the median, and by about 0.3 e at most, in perchlorates, where our DFT code's match a calculation with all the electrons."}, "notes": ["Sites are numbered by element in the order of the structure's list, and are given only where an element's atoms differ by 0.05 e or more.", "A Bader charge is not an oxidation state: in a salt it's usually smaller, and in an alloy it also counts how the atoms share the space.", "Our own script averages the atoms' charges, and gives any maximum of the density on a bond between two like atoms of a non-metal or metalloid to those atoms.", "Electrons between the atoms, as in an electride, count as an atom's unless the density has a maximum there."], "caution": "The crystal's structure or ground state is in some doubt; see the notes after the results.", "structure": {"cell": {"a": 4.257, "b": 12.779, "c": 6.368}, "sites": [["Ti", "4k", 0, 0, 0.2396], ["Ti", "8n", 0, 0.3371, 0.2461], ["Mn", "2b", 0.5, 0, 0], ["Rh", "2c", 0.5, 0, 0.5], ["Rh", "4i", 0, 0.1679, 0], ["Rh", "4j", 0, 0.1668, 0.5]], "relaxed_in": "r²SCAN", "starting_structure": "a calculated one from the Alexandria database"}, "values": {"mean_charges_e": {"Ti": 1.4, "Mn": -0.84, "Rh": -1.51}, "charges_of_unlike_sites_e": {"Rh1": -1.53, "Rh2": -1.63, "Rh3": -1.4}, "mean_basin_volumes_Å3": {"Ti": 9.6, "Mn": 15.7, "Rh": 20.0}}, "ground_state": {"method": "r²SCAN", "program": "our DFT code", "energy_above_hull_meV_per_atom": 38, "magnetic_order": "ferromagnetic", "kind_of_order_is_decided_in_this_method": false}, "notes_on_the_results": {"notes": ["The remaining notes are on the crystal's structure and ground state.", "The magnetic order is undecided, since the lowest states are too close to rank with confidence. DFT often gives a metal weak moments that the real one lacks, so this one's may not be real."]}, "run_times": {"this_property": ["Our DFT code, r²SCAN single point with Bader charges (12 atoms, 480 k-points, spin-polarised): 79 s on 16 vCPUs (AMD EPYC)."]}}